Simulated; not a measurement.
{"formula": "TlSrPuBr6", "space_group": "P-31c", "property": "magnetic ordering temperature, exchange couplings and magnons", "method": {"name": "r²SCAN+U (U = 1 eV on Pu) fit to collinear orders' energies, with a classical Monte Carlo", "program": "The DFT code and UppASD 6.0.2", "known_error": "Our tests had too few crystals with such spins to give its error."}, "notes": ["These values belong to the calculated collinear order, which may well not be the real one, and another order would have others.", "The couplings are from the energies of collinear orders, with the relaxed crystal held. 9 runs were made, in cells of up to 36 atoms. The k-meshes have 9 to 18 points. The order's distortion, which is averaged out of the structure, is left out of these runs too. It lowers the calculated order, so the model can understate that order's stability and its ordering temperature.", "The remaining notes are on the crystal's structure and ground state.", "With spin–orbit coupling a gap in r²SCAN+U is usually too narrow, so it needn't be nearer the real one than the gap without.", "r²SCAN+U can choose the wrong magnetic order, or give one to a crystal that really has none."], "caution": "Some of these results are doubtful; see the notes after them.", "structure": {"cell": {"a": 7.758, "c": 13.765}, "sites": [["Tl", "2b", 0, 0, 0], ["Sr", "2c", "1/3", "2/3", 0.25], ["Pu", "2d", "2/3", "1/3", 0.25], ["Br", "12i", 0.0157, 0.371, 0.6308]], "relaxed_in": "r²SCAN+U (U = 1 eV on Pu)", "starting_structure": "a calculated one from the Alexandria database"}, "values": {"curie_temperature_K": null}, "ground_state": {"method": "r²SCAN+U", "program": "dft", "energy_above_hull_meV_per_atom": 29, "magnetic_order": "ferromagnetic", "kind_of_order_is_decided_in_this_method": false}, "notes_on_the_results": {"notes": ["The fit is too poor for any of the figures below to be given as a value. Such a misfit comes from couplings of more than two spins, from orbitals that are filled differently in different orders, or from longer couplings than could be fitted.", "They are fitted to E = −Σ J e·e over pairs of unit vectors, so a positive J favours parallel spins. There are 2 couplings, out to 8.2 Å, which take in those of longer bonds. The fit misses the energies by 0.01 meV per spin, where those energies span 0.05 meV per spin. The spins are Pu 5.0 μB, by the orders' net moments. Spin–orbit coupling is left out, and the functional describes the f moments of Pu badly, so what follows may be far from the truth.", "No coupling reaches 0.01 meV, so its spins are as good as free, and there are no values.", "The remaining notes are on the crystal's structure and ground state.", "The ground state's moments on plutonium are the spins alone, without the orbital moments that spin–orbit coupling brings. The real moments on plutonium, and their order, may be quite different, or they may vanish.", "The magnetic order is undecided, since the lowest states are too close to rank with confidence. The spins lie 7.7 Å or more apart and hardly couple, so they would be paramagnetic at all but the lowest temperatures.", "An order of the f orbitals strains the crystal by up to 0.3% and shifts atoms by up to 0.02 Å, which is averaged out in the structure that is given."]}, "run_times": {"this_property": ["r²SCAN+U single point, 2 runs (18 atoms, 18 k-points, spin-polarised): 2.9 to 4.1 min each on 4 vCPUs (Intel Xeon).", "r²SCAN+U single point, 7 runs (36 atoms, spin-polarised): from 55 s to 3.2 min (both of those: 12 k-points) on 16 vCPUs, summing to 12 min.", "Together these used 3.6 vCPU-hours."]}}